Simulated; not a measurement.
{"material": "Pmmn Ag₃Sn(100) on Pm-3m NbO(110)", "family": "joints between two conductors", "design": {"substrate": "NbO", "film": "Ag3Sn", "fit": 1}, "method": "One abrupt interface between two stoichiometric slabs in vacuum, at 0 K, with the film strained to the substrate. Each crystal was relaxed beforehand in r²SCAN+rVV10 in VASP. The learned potential PET-MAD ranked its faces and endings, and with D3 chose the arrangement, and but for a ferromagnet set the film's thinning and inner displacements and each slab's far face, which DFT holds as they are. r²SCAN+rVV10 in our DFT code (PAW, 480 eV, dipole correction) relaxed up to 6 Å on each side of the interface, and the same atoms of each slab alone, for up to three pairs of endings. The values are those of the pair with the highest work of separation less what its two cuts cost in the potential.", "check_against_measurements": {"summary": "The works were compared with published values for 30 pairs. The 6 pairs of solid elements, whose values rest on estimated surface energies, were 0.27 J/m² off (root mean square), but the 24 of a metal on a carbide, nitride or boride, mostly measured as liquid drops and then raised by 28% (the median by which the solid metals' calculated surface energies exceed their liquids' measured surface tensions), were 1.3 J/m² too high on average, and their differences hardly beat predicting none (1.15 against 1.26 J/m²). The work functions of 41 faces, nearly all of elements, were 0.31 eV off, and 0.11 eV too low on average. Works between other compounds, and the distance, are unchecked. About a fifth of the library was added after this comparison: most of its magnets, ordered alloys and semimetals, every crystal of over 24 atoms, and those with Pr, Nd or a noble gas.", "properties": {"work of separation": {"bar": "missed, with an error in a change of 1.18 J/m², against a bar of 0.45 and 1.44 for predicting no change", "least_change_taken_as_resolved": "1.45 J/m²"}, "contact potential": {"bar": "missed, with an error in a change of 0.41 eV, against a bar of 0.30 and 0.82 for predicting no change", "least_change_taken_as_resolved": "0.45 eV"}}}, "warnings": ["Nothing tests whether the two crystals would react, or whether this interface could be grown. Other faces, endings or oxygen contents can give very different values."], "caution": "Some of these results are doubtful; see the notes after them.", "substrate": {"formula": "NbO", "space_group": "Pm-3m", "lattice_lengths_A": [4.208, 4.208, 4.208], "face": "(110)", "cells_in_the_ending": 1, "outer_planes_before_relaxing": "NbO, NbO at 1.5 Å, Nb₂O₂ at 3.0 Å", "bare_work_function_eV": 2.55}, "film": {"formula": "Ag3Sn", "space_group": "Pmmn", "lattice_lengths_A": [4.764, 6.022, 5.165], "face": "(100)", "cells_in_the_ending": 1, "outer_planes_before_relaxing": "Ag₃Sn, Ag₃Sn at 2.4 Å", "bare_work_function_eV": 4.52}, "fit": "4 cells of Ag₃Sn(100) on 5 of NbO(110), with [010] along [1-10], in 125.2 Å² and 200 atoms; the film is strained by +1.8% and −1.2% in the plane and −0.1% along its normal", "values": {"work_of_separation_J_per_m2": 1.52, "shortest_distance_across_A": 2.52, "contact_potential_eV": 1.97}, "standard_errors": {}, "definitions": {"work_of_separation_J_per_m2": "The energy to part the interface into two relaxed slabs, with the film still strained.", "shortest_distance_across_A": "The shortest distance between an atom of the substrate and one of the film.", "contact_potential_eV": "The film's work function less the substrate's, on the bare faces that join."}, "search": ["the learned potential PET-MAD, with D3's dispersion, relaxed 32 placings, and has a work of separation of 1.47 J/m² for this one", "NbO ends, before relaxing and in one cell of its face, in NbO, NbO at 1.5 Å, Nb₂O₂ at 3.0 Å", "Ag₃Sn ends, before relaxing and in one cell of its face, in Ag₃Sn, Ag₃Sn at 2.4 Å"], "other_endings": [], "bonding": "shortest distance across 2.52 Å (Ag–O, the film's atom first); contacts within 1.17 times their covalent radii and 0.7 Å of both atoms' shortest: Ag–Nb 12.0 per nm² at 2.73–3.56 Å, Sn–Nb 15.2 per nm² at 2.87–3.50 Å", "structure": {"cell_A": [[0.0, 5.952, 0.0], [-21.042, 0.0, 0.0], [0.0, 0.0, 38.4]], "symbols": "Nb O Nb O Nb Nb O O Nb O Nb Nb O O Nb O Nb Nb O O Nb O Nb O Nb O Nb O Nb Nb O O Nb O Nb Nb O O Nb O Nb Nb O O Nb O Nb O Nb O Nb O Nb Nb O O Nb O Nb Nb O O Nb O Nb Nb O O Nb O Nb O Nb O Nb O Nb Nb O O Nb O Nb Nb O O Nb O Nb Nb O O Nb O Nb O Nb O Nb O Nb Nb O O Nb O Nb Nb O O Nb O Nb Nb O O Nb O Nb O Ag Ag Ag Sn Ag Ag Ag Sn Ag Ag Ag Sn Ag Ag Ag Sn Ag Ag Ag Sn Ag Ag Ag Sn Ag Ag Ag Sn Ag Ag Ag Sn Ag Ag Ag Sn Ag Ag Ag Sn Ag Ag Ag Sn Ag Ag Ag Sn Ag Ag Ag Sn Ag Ag Ag Sn Ag Ag Ag Sn Ag Ag Ag Sn Ag Ag Ag Sn Ag Ag Ag Sn Ag Ag Ag Sn Ag Ag Ag Sn", "substrate_atoms": 120, "positions_from_the_learned_potential_A": [[-14.73, 1.37, 7.78], [-16.84, 1.12, 7.36], [-16.84, 0.1, 9.11], [-14.74, 2.93, 8.95], [-14.74, 4.39, 10.39], [-14.73, 1.42, 10.43], [-16.84, 1.4, 10.61], [-16.84, 4.31, 10.26], [-16.83, 3.01, 11.95], [-14.74, 5.91, 11.93], [-14.73, 1.49, 13.43], [-14.73, 4.46, 13.43], [-16.83, 4.46, 13.43], [-16.83, 1.49, 13.43], [-16.81, 0.03, 14.93], [-14.74, 2.96, 14.9], [-14.73, 4.37, 16.47], [-14.73, 1.48, 16.44], [-16.83, 1.46, 16.52], [-16.83, 4.4, 16.36], [-16.85, 3.08, 17.98], [-14.75, 5.94, 17.75], [-14.69, 4.61, 19.24], [-16.78, 4.63, 19.32], [-10.53, 1.37, 7.78], [-12.63, 1.12, 7.36], [-12.63, 0.1, 9.11], [-10.53, 2.93, 8.95], [-10.53, 4.39, 10.39], [-10.52, 1.42, 10.43], [-12.63, 1.4, 10.61], [-12.63, 4.31, 10.26], [-12.62, 3.01, 11.95], [-10.53, 5.91, 11.93], [-10.52, 1.49, 13.43], [-10.52, 4.46, 13.43], [-12.63, 4.46, 13.43], [-12.63, 1.49, 13.43], [-12.56, 0.04, 14.94], [-10.53, 2.97, 14.91], [-10.52, 4.49, 16.37], [-10.52, 1.41, 16.38], [-12.62, 1.47, 16.51], [-12.62, 4.42, 16.31], [-12.66, 3.1, 17.94], [-10.52, 0.02, 17.82], [-10.5, 4.59, 19.21], [-12.58, 4.68, 19.22], [-6.32, 1.37, 7.78], [-8.43, 1.12, 7.36], [-8.42, 0.1, 9.11], [-6.32, 2.93, 8.95], [-6.32, 4.39, 10.39], [-6.32, 1.42, 10.43], [-8.42, 1.4, 10.61], [-8.42, 4.31, 10.26], [-8.41, 3.01, 11.95], [-6.32, 5.91, 11.93], [-6.31, 1.49, 13.43], [-6.31, 4.46, 13.43], [-8.42, 4.46, 13.43], [-8.42, 1.49, 13.43], [-8.5, 0.04, 14.94], [-6.32, 2.94, 14.89], [-6.32, 4.33, 16.44], [-6.32, 1.52, 16.47], [-8.43, 1.47, 16.53], [-8.42, 4.4, 16.32], [-8.36, 3.1, 17.98], [-6.33, 5.91, 17.67], [-6.32, 4.67, 19.18], [-8.42, 4.72, 19.21], [-2.11, 1.37, 7.78], [-4.22, 1.12, 7.36], [-4.21, 0.1, 9.11], [-2.12, 2.93, 8.95], [-2.11, 4.39, 10.39], [-2.11, 1.42, 10.43], [-4.21, 1.4, 10.61], [-4.22, 4.31, 10.26], [-4.2, 3.01, 11.95], [-2.11, 5.91, 11.93], [-2.1, 1.49, 13.43], [-2.1, 4.46, 13.43], [-4.21, 4.46, 13.43], [-4.21, 1.49, 13.43], [-4.13, 0.03, 14.94], [-2.1, 2.96, 14.9], [-2.1, 4.46, 16.37], [-2.09, 1.4, 16.37], [-4.21, 1.45, 16.52], [-4.2, 4.37, 16.34], [-4.32, 3.06, 17.98], [-2.09, 0.01, 17.78], [-2.12, 4.57, 19.17], [-4.23, 4.73, 19.14], [-18.94, 1.37, 7.78], [-0.01, 1.12, 7.36], [-0.0, 0.1, 9.11], [-18.95, 2.93, 8.95], [-18.94, 4.39, 10.39], [-18.94, 1.42, 10.43], [-0.0, 1.4, 10.61], [-0.01, 4.31, 10.26], [-21.04, 3.01, 11.95], [-18.94, 5.91, 11.93], [-18.94, 1.49, 13.43], [-18.94, 4.46, 13.43], [0.0, 4.46, 13.43], [0.0, 1.49, 13.43], [-0.05, 0.03, 14.95], [-18.94, 2.97, 14.89], [-18.92, 4.35, 16.47], [-18.92, 1.5, 16.42], [-21.03, 1.47, 16.53], [-21.03, 4.39, 16.35], [-20.91, 3.08, 18.01], [-18.89, 5.95, 17.71], [-18.94, 4.71, 19.23], [-21.03, 4.74, 19.21], [-7.69, 5.26, 30.81], [-10.26, 0.81, 30.78], [-10.26, 3.75, 30.78], [-7.66, 2.29, 31.04], [-11.18, 2.28, 28.45], [-8.53, 0.84, 28.45], [-8.52, 3.74, 28.45], [-11.14, 5.26, 28.44], [-7.68, 5.26, 26.06], [-10.26, 0.79, 26.06], [-10.26, 3.77, 26.06], [-7.65, 2.28, 26.06], [-11.1, 1.64, 23.03], [-8.57, 0.82, 23.81], [-8.41, 3.76, 23.73], [-10.28, 4.96, 22.12], [-7.52, 5.81, 21.52], [-11.23, 1.79, 20.09], [-8.84, 2.43, 21.26], [-6.47, 1.9, 19.82], [-12.95, 5.26, 30.81], [-15.52, 0.81, 30.78], [-15.52, 3.75, 30.78], [-12.92, 2.29, 31.04], [-16.44, 2.28, 28.45], [-13.79, 0.84, 28.45], [-13.78, 3.74, 28.45], [-16.4, 5.26, 28.44], [-12.94, 5.26, 26.06], [-15.52, 0.79, 26.06], [-15.52, 3.77, 26.06], [-12.91, 2.28, 26.06], [-16.51, 2.22, 23.75], [-13.81, 1.13, 23.7], [-12.36, 3.99, 23.72], [-16.06, 5.26, 23.64], [-12.89, 5.74, 21.5], [-16.56, 0.98, 21.14], [-14.58, 3.51, 22.09], [-14.18, 1.77, 20.01], [-18.21, 5.26, 30.81], [-20.79, 0.81, 30.78], [-20.78, 3.75, 30.78], [-18.19, 2.29, 31.04], [-0.66, 2.28, 28.45], [-19.05, 0.84, 28.45], [-19.04, 3.74, 28.45], [-0.62, 5.26, 28.44], [-18.2, 5.26, 26.06], [-20.78, 0.79, 26.06], [-20.78, 3.77, 26.06], [-18.17, 2.28, 26.06], [-0.77, 2.07, 23.64], [-18.69, 0.33, 23.04], [-19.21, 3.25, 23.67], [-0.28, 5.19, 23.72], [-17.51, 3.86, 21.63], [-20.83, 0.66, 21.2], [-20.88, 3.51, 21.41], [-18.84, 1.9, 19.9], [-2.43, 5.26, 30.81], [-5.0, 0.81, 30.78], [-5.0, 3.75, 30.78], [-2.4, 2.29, 31.04], [-5.92, 2.28, 28.45], [-3.27, 0.84, 28.45], [-3.26, 3.74, 28.45], [-5.88, 5.26, 28.44], [-2.42, 5.26, 26.06], [-5.0, 0.79, 26.06], [-4.99, 3.77, 26.06], [-2.39, 2.28, 26.06], [-5.98, 2.14, 23.5], [-3.39, 0.88, 23.76], [-3.16, 3.74, 23.8], [-5.72, 5.06, 23.55], [-2.19, 5.34, 21.79], [-4.66, 0.45, 21.24], [-4.38, 3.3, 21.38], [-2.18, 1.85, 20.17]], "relaxed_positions_A": [[-14.73, 1.37, 7.78], [-16.84, 1.12, 7.36], [-16.84, 0.1, 9.11], [-14.74, 2.93, 8.95], [-14.74, 4.39, 10.39], [-14.73, 1.42, 10.43], [-16.84, 1.4, 10.61], [-16.84, 4.31, 10.26], [-16.83, 3.01, 11.95], [-14.74, 5.91, 11.93], [-14.73, 1.49, 13.43], [-14.73, 4.46, 13.43], [-16.83, 4.46, 13.43], [-16.83, 1.49, 13.43], [-16.83, 0.02, 14.92], [-14.74, 2.96, 14.89], [-14.73, 4.39, 16.43], [-14.73, 1.46, 16.41], [-16.83, 1.45, 16.49], [-16.83, 4.4, 16.36], [-16.82, 3.08, 17.97], [-14.73, 5.93, 17.74], [-14.69, 4.63, 19.27], [-16.8, 4.61, 19.31], [-10.53, 1.37, 7.78], [-12.63, 1.12, 7.36], [-12.63, 0.1, 9.11], [-10.53, 2.93, 8.95], [-10.53, 4.39, 10.39], [-10.52, 1.42, 10.43], [-12.63, 1.4, 10.61], [-12.63, 4.31, 10.26], [-12.62, 3.01, 11.95], [-10.53, 5.91, 11.93], [-10.52, 1.49, 13.43], [-10.52, 4.46, 13.43], [-12.63, 4.46, 13.43], [-12.63, 1.49, 13.43], [-12.62, 0.03, 14.92], [-10.52, 2.96, 14.89], [-10.52, 4.41, 16.4], [-10.52, 1.44, 16.41], [-12.62, 1.46, 16.47], [-12.62, 4.42, 16.31], [-12.65, 3.09, 17.9], [-10.52, -0.02, 17.8], [-10.52, 4.57, 19.23], [-12.59, 4.61, 19.24], [-6.32, 1.37, 7.78], [-8.43, 1.12, 7.36], [-8.42, 0.1, 9.11], [-6.32, 2.93, 8.95], [-6.32, 4.39, 10.39], [-6.32, 1.42, 10.43], [-8.42, 1.4, 10.61], [-8.42, 4.31, 10.26], [-8.41, 3.01, 11.95], [-6.32, 5.91, 11.93], [-6.31, 1.49, 13.43], [-6.31, 4.46, 13.43], [-8.42, 4.46, 13.43], [-8.42, 1.49, 13.43], [-8.43, 0.03, 14.92], [-6.31, 2.96, 14.88], [-6.32, 4.36, 16.41], [-6.31, 1.46, 16.4], [-8.42, 1.46, 16.5], [-8.43, 4.4, 16.34], [-8.42, 3.09, 17.97], [-6.29, 5.92, 17.68], [-6.35, 4.68, 19.2], [-8.42, 4.7, 19.2], [-2.11, 1.37, 7.78], [-4.22, 1.12, 7.36], [-4.21, 0.1, 9.11], [-2.12, 2.93, 8.95], [-2.11, 4.39, 10.39], [-2.11, 1.42, 10.43], [-4.21, 1.4, 10.61], [-4.22, 4.31, 10.26], [-4.2, 3.01, 11.95], [-2.11, 5.91, 11.93], [-2.1, 1.49, 13.43], [-2.1, 4.46, 13.43], [-4.21, 4.46, 13.43], [-4.21, 1.49, 13.43], [-4.2, 0.02, 14.92], [-2.1, 2.96, 14.88], [-2.1, 4.37, 16.42], [-2.1, 1.46, 16.4], [-4.21, 1.44, 16.48], [-4.21, 4.38, 16.34], [-4.24, 3.06, 17.95], [-2.09, -0.02, 17.72], [-2.14, 4.61, 19.21], [-4.23, 4.68, 19.16], [-18.94, 1.37, 7.78], [-0.01, 1.12, 7.36], [-0.0, 0.1, 9.11], [-18.95, 2.93, 8.95], [-18.94, 4.39, 10.39], [-18.94, 1.42, 10.43], [-0.0, 1.4, 10.61], [-0.01, 4.31, 10.26], [-21.04, 3.01, 11.95], [-18.94, 5.91, 11.93], [-18.94, 1.49, 13.43], [-18.94, 4.46, 13.43], [0.0, 4.46, 13.43], [0.0, 1.49, 13.43], [0.0, 0.02, 14.92], [-18.93, 2.97, 14.88], [-18.93, 4.37, 16.44], [-18.94, 1.48, 16.4], [-21.04, 1.45, 16.5], [-21.04, 4.38, 16.36], [-21.01, 3.07, 17.98], [-18.92, 5.94, 17.71], [-18.94, 4.69, 19.24], [-21.04, 4.68, 19.22], [-7.72, 5.25, 30.86], [-10.3, 0.8, 30.83], [-10.29, 3.74, 30.83], [-7.7, 2.27, 31.09], [-11.21, 2.27, 28.49], [-8.56, 0.82, 28.5], [-8.56, 3.72, 28.5], [-11.17, 5.25, 28.48], [-7.71, 5.25, 26.1], [-10.29, 0.78, 26.1], [-10.29, 3.76, 26.1], [-7.69, 2.27, 26.1], [-11.17, 1.67, 23.0], [-8.66, 0.83, 23.86], [-8.53, 3.76, 23.78], [-10.34, 5.02, 22.08], [-7.55, 5.8, 21.6], [-11.19, 1.7, 20.01], [-8.86, 2.44, 21.3], [-6.48, 1.88, 19.81], [-12.98, 5.25, 30.86], [-15.56, 0.8, 30.83], [-15.55, 3.74, 30.83], [-12.96, 2.27, 31.09], [-16.47, 2.27, 28.49], [-13.82, 0.82, 28.5], [-13.82, 3.72, 28.5], [-16.43, 5.25, 28.48], [-12.97, 5.25, 26.1], [-15.55, 0.78, 26.1], [-15.55, 3.76, 26.1], [-12.95, 2.27, 26.1], [-16.54, 2.24, 23.8], [-13.87, 1.14, 23.75], [-12.37, 4.0, 23.76], [-16.12, 5.24, 23.72], [-12.97, 5.78, 21.54], [-16.57, 0.95, 21.25], [-14.62, 3.51, 22.09], [-14.3, 1.78, 19.94], [-18.24, 5.25, 30.86], [-20.82, 0.8, 30.83], [-20.81, 3.74, 30.83], [-18.22, 2.27, 31.09], [-0.69, 2.27, 28.49], [-19.08, 0.82, 28.5], [-19.08, 3.72, 28.5], [-0.65, 5.25, 28.48], [-18.23, 5.25, 26.1], [-20.81, 0.78, 26.1], [-20.81, 3.76, 26.1], [-18.21, 2.27, 26.1], [-0.81, 2.1, 23.68], [-18.73, 0.35, 23.15], [-19.27, 3.26, 23.75], [-0.33, 5.21, 23.8], [-17.6, 3.85, 21.7], [-20.86, 0.68, 21.27], [-20.86, 3.54, 21.46], [-18.85, 1.87, 19.88], [-2.46, 5.25, 30.86], [-5.04, 0.8, 30.83], [-5.03, 3.74, 30.83], [-2.44, 2.27, 31.09], [-5.95, 2.27, 28.49], [-3.3, 0.82, 28.5], [-3.3, 3.72, 28.5], [-5.91, 5.25, 28.48], [-2.45, 5.25, 26.1], [-5.03, 0.78, 26.1], [-5.03, 3.76, 26.1], [-2.43, 2.27, 26.1], [-6.05, 2.15, 23.53], [-3.44, 0.89, 23.8], [-3.23, 3.74, 23.84], [-5.79, 5.08, 23.68], [-2.23, 5.32, 21.85], [-4.72, 0.42, 21.32], [-4.42, 3.29, 21.42], [-2.19, 1.83, 20.09]], "largest_force_eV_per_A": 0.064}, "notes_on_the_results": {"known_limit": "The crystals have begun to react or mix, which the values include, where atoms have lost at least half of their shortest bonds to their own crystal and are bonded to the other: 1 Sn of Ag₃Sn (from Ag to Nb). ", "warnings": ["The interface has rearranged, moving an atom of Sn in Ag₃Sn by 2.0 Å. The work includes that, and another search could end elsewhere."]}, "run_times": ["structure search with the learned potential PET-MAD and D3 (200 atoms): 437 s on 16 vCPUs (AMD EPYC).", "r²SCAN+rVV10 relaxation of a slab in our DFT code, 3 runs (80 to 200 atoms): 287 to 2,694 s each on 16 vCPUs (Intel Xeon).", "r²SCAN+rVV10 single point of a slab in our DFT code (200 atoms): 354 s on 60 vCPUs (AMD EPYC).", "r²SCAN+rVV10 single point of a slab in our DFT code, 2 runs (80 to 120 atoms): 165 to 366 s each on 16 vCPUs (Intel Xeon)."]}